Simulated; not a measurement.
{"formula": "EuS", "space_group": "Fm-3m", "property": "the elastic constants, and the bulk, shear and Young's moduli, in HSE06", "method": {"name": "small strains in HSE06, starting from the crystal as relaxed in HSE06", "program": "dft", "run_in": "HSE06", "as_run": ["The DFT code strained the relaxed crystal in HSE06. Its stresses aren't corrected for its coarse k-mesh, since r²SCAN may not hold this insulator's state."], "in_general": "The crystal is relaxed in HSE06, with D3 dispersion if its ground state is in HSE06+D3 or has layers, chains or molecules, and strained slightly along each independent direction, in its magnetic order. Each cell's atoms are relaxed on a coarse k-mesh, and r²SCAN's change of stress on a fine one corrects for that, except in magnetic, correlated or nearly gapless insulators. The moduli are Hill's means at 0 K. The DFT code relaxes the crystal and each strained cell's atoms, and gives the stresses. Our own scripts combine them and fit the constants."}, "notes": ["The DFT code strained the relaxed crystal in HSE06. Its stresses aren't corrected for its coarse k-mesh, since r²SCAN may not hold this insulator's state."], "values": {"bulk_modulus_in_HSE06_in_GPa": 50, "shear_modulus_in_HSE06_in_GPa": 36, "Young's_modulus_in_HSE06_in_GPa": 88}, "structure": {"cell": {"a": 5.974}, "sites": [["Eu", "4a", 0, 0, 0], ["S", "4b", 0.5, 0.5, 0.5]], "relaxed_in": "HSE06", "starting_structure": "a measured one from the Crystallography Open Database"}, "notes_on_the_results": {"notes": ["Elastic constants in GPa (atoms relaxed under strains of about 1%): C₁₁ = 121, C₁₂ = 15.2, C₄₄ = 28.2.", "A polycrystal, by Hill's mean: bulk modulus 50.4 GPa, shear modulus 36.4 GPa, Young's modulus 87.9 GPa, Poisson's ratio 0.21."]}, "run_times": {"this_calculation": ["HSE06 relaxation in a fixed cell for the elastic constants, 3 runs (2 atoms, 9×9×9 k-mesh, spin-polarised, 1 step): 70 s to 3.5 min each on 16 vCPUs (Intel Xeon), summing to 7.6 min."]}}